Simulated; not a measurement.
{"formula": "RbK3O2", "space_group": "P-4m2", "property": "band gap", "method": {"name": "HSE06, without phonons or spin–orbit coupling, but for the values that name the coupling", "program": "dft", "known_error": "In our tests on 150 semiconductors to which it gave 1 to 4 eV, HSE06 missed the measured gap by 0.3 eV on average, and was up to about 1 eV too narrow in ionic ones."}, "values": {"band_gap_eV": 2.92, "gap_type": "indirect", "valence_top_at": "M", "conduction_bottom_at": "Γ", "least_direct_gap_eV": 3.0, "least_direct_gap_at": "Γ", "band_gap_with_spin_orbit_eV": 2.92}, "structure": {"cell": {"a": 4.574, "c": 6.468}, "sites": [["Rb", "1a", 0, 0, 0], ["K", "1b", 0.5, 0.5, 0], ["K", "1c", 0.5, 0.5, 0.5], ["K", "1d", 0, 0, 0.5], ["O", "2g", 0, 0.5, 0.257]], "relaxed_in": "r²SCAN", "starting_structure": "a calculated one from the Open Quantum Materials Database"}, "ground_state": {"method": "r²SCAN", "program": "dft", "energy_above_hull_meV_per_atom": 9, "band_gap_eV": 2.03, "magnetic_order": "none"}, "notes_on_the_results": {"notes": ["Spin–orbit coupling doesn't change the gap in r²SCAN on this structure, and so is taken not to change HSE06's."]}, "run_times": {"this_property": ["HSE06 single point with band energies (6 atoms, 64 k-points, bands at 1 k-point): 12 s on 16 vCPUs (Intel Xeon).", "r²SCAN+SOC single point with band energies (6 atoms, 64 k-points, with a search for the band edges over many further k-points): 13 s on 16 vCPUs (Intel Xeon).", "Together these used 6.7 vCPU-minutes.", "Of these, the runs added for a study of the band edges with spin–orbit coupling (methods run: r²SCAN+SOC) used 3.5 vCPU-minutes.", "A calculation may also rest on runs that weren't added for it."]}}